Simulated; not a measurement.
{"material": "amorphous Si₆₅N₂₉O₆ at 2.577 g/cm³", "family": "covalent amorphous films", "design": {"base": "Si", "second": "O", "second_percent": 6, "third": "N", "third_percent": 29, "fourth": null, "fourth_percent": 0, "packing": 98}, "nominal_atomic_percent": {"N": 29.0, "O": 6.0, "Si": 65.0}, "method": "One cell of this glass, which learned potentials quenched from the melt and DFT then relaxed. One cell's values scatter about the glass's. Springs hindered gas molecules from forming while it was hot, and where there is Si they also hinder any O from bonding to C or H. The density is an input. So fast a quench leaves far more dangling bonds than a real film has, and the composition may really crystallise or unmix. VASP then calculated the cells in r²SCAN+rVV10 at one k-point, without spin. A cell counts as relaxed if no force is over 0.15 eV/Å. A learned potential proposes how the ions follow a strain or a field, and directions in which it slides are pinned. That can leave one cell's modulus a fifth too high. The moduli are Voigt's averages, an upper bound. Neighbours are counted within 0.4 Å of the sum of their covalent radii but not across four-membered rings, and their means are over the atoms other than hydrogen. The mean bond length averages each kind of bond's median, and leaves out bonds to hydrogen. The formation energy is from the elements' crystals and molecules, whose runs had their own cutoff and k-meshes, with no correction. The electrons' responses are plain r²SCAN's. The spectrum is of independent electrons on a finer mesh, with the empty bands raised by HSE06's shift. The index is at 633 nm, from ε∞ in a finite field, with that spectrum's dispersion. A defect's absorption can pull a cell's index below √ε∞.", "check_against_measurements": {"summary": "Against measurements on deposited films, at their measured densities, this method's mean error, and its root-mean-square error in a change, were: Young's modulus 15% high and 31% (9 cases, and 4 with no value); index 31% high and 76% (10 cases, and 7 with no value); dielectric constant κ 4% low and 23% (13 cases, and 1 with no value). Over amorphous materials of all sorts, they were 1% high and 2% for 50 bond lengths, and 1% high and 13% for 53 coordination numbers. The index did no better than predicting no change. No formation energy or thermal conductivity was compared.", "properties": {"Young's modulus": {"bar": "missed, with an error in a change of 31%, against a bar of 22% and 143% for predicting no change", "least_change_taken_as_resolved": "37%"}, "dielectric constant κ": {"bar": "missed, with an error in a change of 23%, against a bar of 15% and 40% for predicting no change", "least_change_taken_as_resolved": "27%"}, "mean bond length": {"bar": "missed, with an error in a change of 2.7% among films, against a bar of 2% and 22% for predicting no change", "least_change_taken_as_resolved": "4%"}, "mean coordination number": {"bar": "missed, with an error in a change of 13% (15% among films), against a bar of 10% and 69% for predicting no change", "least_change_taken_as_resolved": "17%"}}, "failed": {"refractive index": "an error in a change of 76%, against a bar of 3.5% and 18% for predicting no change"}}, "atoms_in_the_cell": {"N": 28, "O": 6, "Si": 63}, "density_g_per_cm3": 2.577, "youngs_modulus_gpa": 152.641, "mean_coordination": 3.567, "mean_bond_length_angstrom": 2.008, "formation_energy_ev_per_atom": -0.629, "pressure_gpa": 0.287, "bulk_modulus_gpa": 101.105, "shear_modulus_gpa": 61.136, "hse06_gap_between_levels_at_gamma_ev": 0.428, "failures": ["It gave no response to a field. Its ε∞ was very uneven or far too large, as a level in the gap can make it, and is left out."], "structure_from_the_learned_potential": {"cubic_cell_side_angstrom": 11.331, "positions_angstrom": {"N": [[4.869, 8.104, 6.078], [1.619, 5.7, 10.775], [3.036, 10.328, 6.315], [3.779, 7.416, 10.289], [0.432, 10.665, 2.402], [0.108, 8.019, 3.4], [4.211, 4.682, 10.744], [6.812, 7.496, 10.01], [1.503, 4.597, 1.986], [1.835, 6.078, 4.307], [10.656, 5.234, 3.848], [9.192, 8.119, 11.223], [10.513, 6.244, 9.599], [1.84, 4.471, 6.581], [1.849, 1.783, 1.953], [10.862, 6.322, 1.179], [8.41, 5.165, 5.715], [1.346, 3.217, 4.283], [2.152, 7.577, 6.662], [10.579, 3.406, 6.092], [2.482, 0.566, 3.99], [11.026, 6.156, 6.487], [8.039, 5.359, 8.398], [1.208, 1.376, 6.358], [8.407, 5.503, 11.291], [3.053, 8.546, 4.013], [0.583, 10.166, 5.187], [2.183, 7.319, 1.6]], "O": [[6.302, 2.681, 2.325], [3.904, 2.965, 3.459], [5.516, 1.096, 4.275], [8.438, 3.149, 3.775], [6.109, 3.706, 4.741], [7.38, 5.489, 3.272]], "Si": [[8.653, 3.79, 0.367], [8.453, 0.237, 2.146], [11.066, 9.874, 6.707], [10.139, 5.007, 5.526], [5.634, 4.39, 9.806], [1.436, 6.116, 6.007], [2.46, 2.337, 9.142], [8.258, 0.471, 6.085], [2.037, 4.469, 8.29], [5.219, 7.751, 9.297], [5.908, 9.13, 5.045], [1.223, 6.009, 1.042], [8.052, 8.407, 4.895], [4.404, 11.154, 7.087], [7.568, 4.381, 4.423], [4.388, 1.963, 7.998], [1.831, 7.548, 3.326], [5.171, 1.774, 10.251], [10.844, 3.286, 11.099], [3.148, 5.806, 9.988], [6.055, 0.134, 5.509], [11.126, 9.713, 3.723], [9.543, 2.323, 7.012], [7.776, 6.296, 6.952], [2.465, 2.212, 3.504], [0.021, 0.759, 7.559], [1.526, 3.158, 1.009], [3.233, 8.628, 5.786], [8.904, 10.439, 4.16], [0.363, 4.993, 9.748], [5.506, 9.996, 8.761], [5.185, 10.932, 10.934], [7.374, 10.733, 0.237], [9.018, 8.501, 7.099], [10.366, 6.702, 2.848], [1.215, 9.322, 10.035], [1.952, 0.111, 2.359], [1.101, 8.401, 7.883], [7.486, 8.429, 11.322], [9.791, 6.535, 11.164], [2.801, 8.311, 0.219], [5.43, 6.746, 7.112], [0.998, 4.73, 3.592], [7.815, 10.35, 7.957], [10.71, 1.08, 10.695], [7.965, 2.572, 2.283], [4.566, 8.973, 3.12], [7.745, 3.608, 8.053], [8.926, 11.147, 9.867], [10.258, 9.459, 10.847], [6.298, 7.879, 1.902], [7.339, 5.84, 9.948], [8.051, 7.001, 3.084], [5.431, 4.048, 7.48], [3.483, 3.142, 11.1], [0.954, 3.047, 5.922], [1.203, 0.375, 9.528], [5.448, 2.601, 3.709], [10.529, 11.036, 1.221], [10.648, 6.995, 8.018], [3.724, 10.173, 1.291], [1.849, 11.313, 5.455], [7.311, 2.645, 10.158]]}}, "structure_relaxed_by_dft": {"cubic_cell_side_angstrom": 11.331, "positions_angstrom": {"N": [[4.858, 8.096, 6.068], [1.601, 5.689, 10.761], [3.043, 10.334, 6.322], [3.775, 7.409, 10.296], [0.437, 10.697, 2.403], [0.103, 8.023, 3.386], [4.216, 4.705, 10.777], [6.785, 7.49, 10.045], [1.496, 4.611, 1.985], [1.819, 6.087, 4.305], [10.652, 5.242, 3.855], [9.193, 8.131, 11.195], [10.519, 6.25, 9.601], [1.84, 4.468, 6.584], [1.845, 1.799, 1.952], [10.862, 6.336, 1.183], [8.41, 5.146, 5.744], [1.338, 3.222, 4.283], [2.138, 7.59, 6.662], [10.582, 3.406, 6.088], [2.491, 0.573, 3.981], [11.028, 6.151, 6.496], [8.074, 5.363, 8.414], [1.206, 1.37, 6.344], [8.417, 5.513, 11.304], [3.039, 8.557, 4.001], [0.606, 10.17, 5.171], [2.188, 7.322, 1.588]], "O": [[6.313, 2.689, 2.344], [3.901, 2.972, 3.474], [5.524, 1.09, 4.259], [8.438, 3.068, 3.842], [6.104, 3.692, 4.772], [7.45, 5.392, 3.27]], "Si": [[8.653, 3.815, 0.416], [8.464, 0.232, 2.118], [11.047, 9.882, 6.681], [10.137, 5.008, 5.531], [5.637, 4.399, 9.834], [1.433, 6.122, 6.008], [2.476, 2.314, 9.174], [8.276, 0.412, 6.055], [1.996, 4.408, 8.294], [5.216, 7.761, 9.302], [5.871, 9.141, 5.013], [1.219, 6.013, 1.03], [8.008, 8.403, 4.837], [4.418, 11.167, 7.085], [7.584, 4.33, 4.468], [4.41, 1.97, 8.0], [1.831, 7.553, 3.318], [5.208, 1.81, 10.252], [10.838, 3.285, 11.122], [3.138, 5.798, 9.995], [6.05, 0.115, 5.485], [11.138, 9.717, 3.714], [9.539, 2.302, 6.977], [7.771, 6.283, 6.972], [2.458, 2.223, 3.506], [0.007, 0.753, 7.547], [1.54, 3.173, 0.997], [3.225, 8.638, 5.776], [8.915, 10.409, 4.123], [0.339, 4.969, 9.747], [5.515, 10.016, 8.773], [5.187, 10.974, 10.935], [7.381, 10.73, 0.222], [9.003, 8.46, 7.075], [10.346, 6.712, 2.848], [1.22, 9.333, 10.031], [1.967, 0.129, 2.346], [1.089, 8.423, 7.871], [7.478, 8.439, 0.021], [9.798, 6.549, 11.167], [2.814, 8.321, 0.227], [5.41, 6.742, 7.1], [0.99, 4.733, 3.589], [7.829, 10.323, 7.953], [10.704, 1.096, 10.654], [7.979, 2.564, 2.315], [4.567, 9.016, 3.118], [7.758, 3.609, 8.062], [8.902, 11.188, 9.848], [10.235, 9.49, 10.82], [6.299, 7.867, 1.942], [7.34, 5.837, 9.961], [8.017, 6.933, 3.073], [5.443, 4.048, 7.514], [3.491, 3.149, 11.114], [0.953, 3.043, 5.922], [1.205, 0.376, 9.507], [5.444, 2.604, 3.719], [10.548, 11.044, 1.191], [10.657, 7.0, 8.026], [3.728, 10.201, 1.289], [1.87, 11.316, 5.447], [7.352, 2.649, 10.171]]}}, "run_times": ["melt and quenches on learned NEPs in LAMMPS, and an anneal on PET-MAD-S 1.6, 6 runs (97 to 103 atoms): 4,252 to 5,616 s each on 4 vCPUs (AMD EPYC).", "r²SCAN+rVV10 relaxation in VASP, 6 runs (97 to 103 atoms): 368 to 1,013 s each on 16 vCPUs (AMD EPYC, Intel Xeon).", "r²SCAN response to a field in VASP, 4 runs (97 to 103 atoms): 1,818 to 2,757 s each on 16 vCPUs (AMD EPYC).", "r²SCAN response to a field in VASP (again, by damped steps, as the Born charges had missed their sum rule) (97 atoms): 7,304 s on 16 vCPUs (AMD EPYC).", "r²SCAN+rVV10 force constants in VASP, 4 runs (97 to 103 atoms): 505 to 644 s each on 16 vCPUs (AMD EPYC, Intel Xeon).", "r²SCAN+rVV10 elastic constants in VASP, 6 runs (97 to 103 atoms): 502 to 1,571 s each on 16 vCPUs (AMD EPYC, Intel Xeon).", "HSE06 levels in VASP, 4 runs (97 to 103 atoms): 68 to 137 s each on 16 vCPUs (AMD EPYC, Intel Xeon).", "r²SCAN optical spectrum in VASP, 4 runs (97 to 103 atoms): 257 to 1,072 s each on 16 vCPUs (AMD EPYC, Intel Xeon)."]}